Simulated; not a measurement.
{"what": "The passage of one Y atom through monolayer 1T-PtSe₂ with one Pt vacancy.", "series": ["Metals through monolayer 1T-PtSe₂ with one Pt vacancy (the metal changes)", "Y through openings in monolayer 1T-PtSe₂ (the opening changes)", "Y through sheets with one metal vacancy (the sheet changes)"], "method": "Plane-wave PAW DFT in our DFT code, with a smooth cutoff about 570 eV, Gaussian smearing of 0.01 eV, a dipole correction and a search for lower electronic states at each minimum and top. Structures, and every value that names no other method, are from r²SCAN+rVV10 on Γ alone, at its own lattice constant. The values of HSE06+rVV10, rev-vdW-DF2, RPBE are single points at those structures, and not their own minima or saddles. HSE06's rVV10 has our DFT code's own fitted damping. RPBE has no dispersion. Each value under energies includes the change that r²SCAN+rVV10 gave on a Γ-centred 3×3 k-mesh. The periodic cell is neutral, with one guest, and the sheet free-standing, with no substrate, metal film or field. Energies are static, with no zero-point or thermal terms, and with collinear spin and no spin–orbit coupling.", "search": "The learned potential PET-MAD-S 1.6 proposed the structures: it dropped the atom on up to ten spots of each face (or of one, where they're alike) and put it at 16 random places in the sheet, all within 2.7 Å of the defect's middle, and relaxed 2 ways through, of which 1 had its minima relaxed in DFT. The minima and tops given here were then relaxed in r²SCAN+rVV10, with every atom free and the cell fixed, the tops by a climbing elastic band. The atom was also dropped into the widest channel, and straight over the potential's best landing, in r²SCAN+rVV10 itself. The path is the lowest over all those hops, which may be joined through copies by symmetry. Hops that looked far lower than the highest weren't climbed. No path was tried on which the atom stays behind in place of one of the sheet's, so a lower route may exist. In the empty opening one Se has moved into the Pt site. If no minimum had that Se back and the guest on that site, one was started so.", "lab_check": "The barriers are unchecked, as we found no measured one for a metal's passage through a known opening. Against related measurements, mostly on supported sheets or bulk crystals, r²SCAN+rVV10 missed two of our marks. Taking a top under the free atom's energy plus 0.3 eV as passable, it gave 4 of 5 reported outcomes (3 of them inferred with DFT's help), but not the only one that was blocked, Au at bilayer silica. For K on graphene it gave a binding 46% (0.46 eV) stronger, and a height just over 7% lower, than those on graphite, against marks of 25% and 7%. It met our marks on 6 bond lengths in graphene's holes (1.2% off on average; 4 are EXAFS fits of N-doped carbon powders) and on adatoms' sites and magnetism (5 of 6 right, but not Co's site).", "known_errors": "The search can miss a lower path or minimum. A second one, with other random starts and twice the effort, moved 5 of 58 random cases' barriers by over 0.1 eV: one down by 0.4 eV (53%), and four up by 8 to 14%. Another learned potential led DFT to a barrier over 0.1 eV lower in 2 of 27 (by 4 to 5%), and to such a deeper minimum in 1 of 28 (by 7% of its binding). Cells about twice as large moved 10 barriers by 0.05 eV on average (1.5% of their mean, but 45% of the smallest), and their binding energies by up to 7%, though the cases that depend most on the k-mesh weren't among them. In 4 cases VASP, on the same structures, differed by up to 0.02 eV in the barrier (at most 8%) and up to 0.13 eV in the binding energy (29% of that one).", "definitions": "A minimum counts if the guest has pulled none of the sheet's atoms from its place and lies within 3.5 Å of the defect's axis, or else only where no other was found. A landing is the lowest such one that an atom dropped from that side relaxed into, which can lie within the sheet, or at which the proposed paths stopped at over 1.8 Å from the middle on that side, if the way from there has the same top. A barrier is the path's top over that landing, so it leaves out the energy to get away again afterwards. The binding energy is the free atom's and the empty sheet's, less that of the deepest minimum that counts, which needn't lie on the path. A height is over the sheet's middle plane, as that lies about the atom. The solid metal is hcp Y. Here the atoms also count as in their places if all are within 1 Å of their sites in the perfect lattice, though moves and changed bonds count from the rebuilt empty opening.", "doubts": ["Some of these results are doubtful; see the notes after them."], "empty_sheet": {"cell": "Se32Pt15", "unstrained_lattice_constant_A": 3.684, "faces_are_alike": false, "widest_straight_channel_radius_to_the_nuclei_A": 1.81, "cell_moment_muB": {"r²SCAN+rVV10": 0.0, "HSE06+rVV10": 0.0, "rev-vdW-DF2": 0.0, "RPBE": 0.0}, "highest_filled_and_lowest_empty_level_from_the_upper_vacuum_eV": {"r²SCAN+rVV10": [-5.44, -4.6], "HSE06+rVV10": [-5.63, -4.49]}, "about": "This is the lowest form that was found from starts near the plain cut. One whose atoms have hopped to other sites could be lower.", "largest_move_as_the_opening_relaxed_A": 2.25, "rebuilt": "Its lowest form that was found, which is used here, has moved one Se from a height of -1.3 to -0.2 Å."}, "free_atom_moment_muB": {"r²SCAN+rVV10": 1.0, "HSE06+rVV10": 1.0, "rev-vdW-DF2": 1.0, "RPBE": 1.0}, "outcome": "A negative barrier means that those single points put the top's structure under the landing's, so that they show no barrier at that structure. In r²SCAN+rVV10 the opening holds the atom 6.2 eV more tightly than the perfect sheet does, so getting away costs more than passing.", "energies": {"barrier_from_above_eV": {"r²SCAN+rVV10": -0.06, "HSE06+rVV10": -0.04, "rev-vdW-DF2": -0.08, "RPBE": -0.04}, "binding_energy_eV": {"r²SCAN+rVV10": 10.73, "HSE06+rVV10": 10.88, "rev-vdW-DF2": 9.83, "RPBE": 9.11}, "top_over_the_free_atom_eV": {"r²SCAN+rVV10": -9.38, "HSE06+rVV10": -9.57, "rev-vdW-DF2": -8.65, "RPBE": -8.0}, "deepest_minimum_over_the_solid_metal_eV": {"r²SCAN+rVV10": -6.39}, "top_over_the_solid_metal_eV": {"r²SCAN+rVV10": -5.04}, "deepest_minimum_over_an_adatom_on_the_perfect_sheet_eV": {"r²SCAN+rVV10": -6.15, "HSE06+rVV10": -6.12, "rev-vdW-DF2": -5.56, "RPBE": -5.58}, "top_over_an_adatom_on_the_perfect_sheet_eV": {"r²SCAN+rVV10": -4.8, "HSE06+rVV10": -4.82, "rev-vdW-DF2": -4.38, "RPBE": -4.47}}, "landing_from_above": {"height_A": 0.37, "nearest_neighbours_A": {"Se": [2.74, 2.76, 2.76, 2.87, 2.91, 2.92]}, "guest_hirshfeld_moment_muB": 0.02, "guest_bader_charge_e": 1.9, "sheet_bonds_opened": ["Se–Se from 2.60 to 4.40 Å", "Se–Se from 2.61 to 5.43 Å", "Se–Se from 2.68 to 3.89 Å", "Se–Se from 2.60 to 3.58 Å", "Pt–Se from 2.49 to 3.24 Å"], "sheet_bonds_made": ["Pt–Se from 3.55 to 2.55 Å"], "largest_move_of_a_sheet_atom_A": 2.22, "cell_moment_muB": {"r²SCAN+rVV10": 1.0, "HSE06+rVV10": 1.0, "rev-vdW-DF2": 1.0, "RPBE": 1.0}, "highest_filled_and_lowest_empty_level_from_the_upper_vacuum_eV": {"r²SCAN+rVV10": [-5.49, -5.0], "HSE06+rVV10": [-5.73, -4.91]}}, "landing_from_below": {"height_A": 0.0, "nearest_neighbours_A": {"Se": [2.82, 2.82, 2.83, 2.83, 2.83, 2.83]}, "guest_hirshfeld_moment_muB": 0.03, "guest_bader_charge_e": 1.93, "sheet_bonds_opened": ["Se–Se from 2.60 to 3.87 Å", "Se–Se from 2.61 to 5.64 Å", "Se–Se from 2.68 to 4.13 Å", "Se–Se from 2.68 to 4.13 Å", "Se–Se from 2.60 to 3.86 Å"], "sheet_bonds_made": ["Pt–Se from 3.55 to 2.54 Å", "Pt–Se from 3.55 to 2.54 Å"], "largest_move_of_a_sheet_atom_A": 2.56, "cell_moment_muB": {"r²SCAN+rVV10": 1.0, "HSE06+rVV10": 1.0, "rev-vdW-DF2": 1.0, "RPBE": 1.0}, "highest_filled_and_lowest_empty_level_from_the_upper_vacuum_eV": {"r²SCAN+rVV10": [-5.52, -5.49], "HSE06+rVV10": [-5.81, -5.53]}}, "top_of_the_path": {"height_A": 0.42, "nearest_neighbours_A": {"Se": [2.72, 2.75, 2.77, 2.8, 2.92, 3.0], "Pt": [3.45]}, "guest_hirshfeld_moment_muB": 0.02, "guest_bader_charge_e": 1.89, "sheet_bonds_opened": ["Se–Se from 2.60 to 4.27 Å", "Se–Se from 2.61 to 5.34 Å", "Se–Se from 2.68 to 3.78 Å", "Se–Se from 2.60 to 3.53 Å"], "sheet_bonds_made": ["Pt–Se from 3.55 to 2.53 Å"], "largest_move_of_a_sheet_atom_A": 2.08, "cell_moment_muB": {"r²SCAN+rVV10": 1.0, "HSE06+rVV10": 1.0, "rev-vdW-DF2": 1.0, "RPBE": 1.0}, "highest_filled_and_lowest_empty_level_from_the_upper_vacuum_eV": {"r²SCAN+rVV10": [-5.39, -5.01], "HSE06+rVV10": [-5.69, -4.89]}, "energy_of_bending_the_sheet_alone_eV": 2.48}, "path": {"about": "From above to below, in r²SCAN+rVV10, without the finer mesh. Energies count from the landing from above, and the images' include the smearing's entropy.", "steps": [{"minimum_eV": 0.0, "height_A": 0.37, "nearest_neighbours_A": {"Se": [2.74, 2.76, 2.76, 2.87, 2.91, 2.92]}}, {"hop": "climbed", "top_eV": 0.05, "images_height_A": [0.37, 0.42, 0.36, 0.19, -0.0], "images_eV": [0.0, 0.05, -0.71, -1.19, -1.25], "images_cell_moment_muB": [1.0, 1.0, 1.0, 1.0, 1.0]}, {"minimum_eV": -1.25, "height_A": 0.0, "nearest_neighbours_A": {"Se": [2.82, 2.82, 2.83, 2.83, 2.83, 2.83]}}], "crosses_this_far_from_the_axis_A": 0.0, "higher_paths_tops_eV": [3.67]}, "structures": {"about": "Cartesian positions in Å, from r²SCAN+rVV10, of the guest and of 24 of the sheet's atoms about its way.", "cell": [[14.737, 0.0, 0.0], [-7.368, 12.763, 0.0], [0.0, 0.0, 17.0]], "empty": ["Se 1.89 -1.15 1.36", "Se 0.00 -0.21 -0.15", "Pt -1.84 3.14 -0.05", "Se 0.00 2.02 1.21", "Se -1.96 1.08 -1.46", "Se -1.82 5.26 1.28", "Pt 1.82 -3.24 0.06", "Se 1.82 -5.30 -1.30", "Pt 3.67 -0.04 -0.03", "Se 5.50 -1.11 1.29", "Se 3.62 -2.17 -1.35", "Pt 1.84 3.14 -0.05", "Se 3.67 2.09 1.30", "Se 1.96 1.08 -1.46", "Se 1.82 5.26 1.28", "Se 0.00 4.22 -1.39", "Se 5.51 1.01 -1.34", "Se 3.68 4.21 -1.35", "Pt -3.67 -0.04 -0.03", "Se -1.89 -1.15 1.36", "Se -3.62 -2.17 -1.35", "Se -3.67 2.09 1.30", "Pt -1.82 -3.24 0.06", "Se 0.00 -4.28 1.34"], "landing_from_above": ["Y 0.25 0.11 0.37", "Se 2.20 -1.30 1.68", "Se -0.57 -1.68 -1.71", "Pt -1.81 3.21 0.06", "Se -0.01 2.53 1.66", "Se -1.81 0.47 -1.67", "Se -1.88 5.38 1.33", "Pt 1.90 -3.20 0.08", "Se 1.83 -5.23 -1.36", "Pt 3.72 0.00 0.08", "Se 5.56 -1.07 1.37", "Se 3.68 -2.12 -1.26", "Pt 1.87 3.21 0.07", "Se 3.73 2.15 1.37", "Se 2.05 1.18 -1.43", "Se 1.87 5.35 1.35", "Se 0.02 4.23 -1.28", "Se 5.50 1.05 -1.31", "Se 3.67 4.24 -1.32", "Pt -3.70 -0.06 -0.07", "Se -2.09 -1.19 1.50", "Se -3.82 -2.19 -1.35", "Se -3.66 2.08 1.26", "Pt -1.91 -3.13 -0.09", "Se -0.04 -4.19 1.24"], "landing_from_below": ["Y 0.00 0.00 0.00", "Se 2.06 -1.21 1.53", "Se 0.00 -2.37 -1.52", "Pt -1.84 3.21 -0.01", "Se 0.00 2.38 1.53", "Se -2.06 1.21 -1.53", "Se -1.84 5.32 1.33", "Pt 1.84 -3.21 0.01", "Se 1.84 -5.31 -1.33", "Pt 3.66 0.00 0.00", "Se 5.51 -1.05 1.33", "Se 3.67 -2.13 -1.32", "Pt 1.85 3.21 -0.01", "Se 3.68 2.13 1.32", "Se 2.05 1.21 -1.53", "Se 1.84 5.32 1.33", "Se 0.00 4.28 -1.32", "Se 5.51 1.05 -1.33", "Se 3.69 4.26 -1.34", "Pt -3.66 0.00 0.00", "Se -2.05 -1.21 1.53", "Se -3.68 -2.13 -1.32", "Se -3.67 2.13 1.32", "Pt -1.85 -3.21 0.01", "Se 0.00 -4.28 1.32"], "top_of_the_path": ["Y 0.29 0.11 0.47", "Se 2.24 -1.33 1.70", "Se -0.49 -1.65 -1.57", "Pt -1.79 3.13 0.01", "Se -0.01 2.56 1.68", "Se -1.86 0.67 -1.54", "Se -1.87 5.27 1.25", "Pt 1.87 -3.18 0.04", "Se 1.83 -5.24 -1.37", "Pt 3.72 -0.01 0.08", "Se 5.56 -1.08 1.36", "Se 3.68 -2.12 -1.28", "Pt 1.88 3.21 0.07", "Se 3.74 2.15 1.38", "Se 2.02 1.16 -1.41", "Se 1.88 5.35 1.34", "Se 0.04 4.21 -1.31", "Se 5.49 1.05 -1.31", "Se 3.68 4.24 -1.32", "Pt -3.72 -0.05 -0.03", "Se -2.10 -1.17 1.54", "Se -3.81 -2.15 -1.34", "Se -3.67 2.09 1.28", "Pt -1.90 -3.10 -0.06", "Se -0.03 -4.18 1.24"]}, "notes_on_the_results": {"doubts": ["The finer k-mesh moved r²SCAN+rVV10's binding energy from 10.36 to 10.73 eV, so it probably depends on the cell's size too. On that mesh the guest leaves a band partly filled, which at this coverage costs an energy that a lone atom wouldn't pay.", "The finer k-mesh moved r²SCAN+rVV10's barrier from 0.04 to -0.06 eV, so it probably depends on the cell's size too."]}, "run_times": ["relaxation with r²SCAN+rVV10 in our DFT code (3 atoms): 9 s on 8 vCPUs (AMD EPYC).", "starting structures, relaxed by the learned potential PET-MAD-S 1.6 (47 atoms): 36 s on 4 vCPUs (AMD EPYC).", "r²SCAN+rVV10 relaxations in our DFT code, with searches for lower electronic states, 34 runs (47 to 48 atoms): 65 to 1,503 s each on 16 vCPUs (AMD EPYC, AMD EPYC 9755, Intel Xeon).", "a search for resting places and paths, by the learned potential PET-MAD-S 1.6 (48 atoms): 629 s on 8 vCPUs (AMD EPYC).", "r²SCAN+rVV10 climbing elastic band in our DFT code, with a search for lower electronic states at its top, 5 runs (48 atoms): 877 to 2,729 s each on 16 vCPUs (AMD EPYC, Intel Xeon).", "single points in our DFT code, with searches for lower electronic states, by r²SCAN+rVV10, rev-vdW-DF2, RPBE, 5 runs (1 to 48 atoms): 62 to 1,469 s each on 16 vCPUs (AMD EPYC, AMD EPYC 9755).", "HSE06+rVV10 single point in our DFT code, started from r²SCAN+rVV10's, with searches for lower electronic states, 3 runs (48 atoms): 37 to 50 s each on one H100.", "single points in our DFT code, with searches for lower electronic states, by r²SCAN+rVV10 (47 atoms): 368 s on 16 vCPUs (AMD EPYC).", "HSE06+rVV10 single point in our DFT code, started from r²SCAN+rVV10's, with searches for lower electronic states, 2 runs (1 to 47 atoms): 20 to 75 s each on one H200.", "r²SCAN+rVV10 relaxation of the solid metal in our DFT code (2 atoms): 32 s on 8 vCPUs (AMD EPYC)."]}